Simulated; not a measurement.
{"formula": "EuIr4B4", "space_group": "P4_2/n", "property": "optical response and colour of a metal", "method": {"name": "r²SCAN", "program": "dft", "known_error": "In our tests on 21 metals, its reflectance near 633 nm missed the measured one by 4 percentage points in the median, but by 19 to 28 in copper, TiN and AuAl₂, and in an earlier test by 38 in VN."}, "notes": ["The spectrum is that of independent particles, without local fields or spin–orbit coupling. The free electrons' damping isn't calculated, but taken as 0.1 eV. The transitions between bands are smeared by 0.1 eV, and their lifetimes, which would smooth peaks and dips, are left out.", "A reflectance is a flat surface's at normal incidence, and the colour is that of its mirror reflection in daylight. They and ε are means over polarisations. The film is free-standing and has that mean ε, and the sunlight is AM1.5G. The sphere is far smaller than the wavelength, and a value for a range is a mean over photon energy.", "These are the figures of the magnetic order that is given, and can change much with that order. The plasma energy and colour can be far off if the moments are false. r²SCAN misplaces the f levels of Eu, so the transitions from or to them are unreliable.", "The lowest plasmon is taken as the first energy at which ε₁ rises through zero with an ε₂ under 2, or under 5 if that zero is sharp. The strongest peak of energy loss can lie far higher. Over 8 eV ε₁ often grazes zero, so the plasmon can be many eV wide, and another zero could have counted. Its energy hasn't been tested against measurement.", "The remaining notes are on the crystal's structure and ground state.", "r²SCAN puts Eu's filled 4f levels too high, which narrows the gap of a compound of divalent Eu or closes it, and its volume can be 5% too small. It also binds trivalent Eu too weakly, by about 0.6 eV for each Eu atom beyond its usual error, in our test against measurement.", "r²SCAN can choose the wrong magnetic order in a metal."], "caution": "The crystal's structure or ground state is in some doubt; see the notes after the results.", "values": {"unscreened_plasma_energy_of_free_electrons_eV": 2.11, "least_unscreened_plasma_energy_over_polarisations_eV": 1.12, "polarisation_of_plasmon_and_onset": "along c", "lowest_plasmon_eV": 19.58, "interband_onset_eV": null, "reflectance_percent": {"450 nm": 44, "550 nm": 47, "633 nm": 45, "650 nm": 45}, "permittivity_at_633_nm": {"ε1": 9.6, "ε2": 16}, "interband_ε2": {"0.5 eV": 41, "0.75 eV": 26, "1 eV": 20, "1.25 eV": 20, "1.5 eV": 19, "2 eV": 16, "3 eV": 14, "5 eV": 9.2}, "colour_CIELAB": {"L*": 74, "a*": -2, "b*": 2, "C*": 3}, "sunlight_absorbed_by_an_opaque_piece_percent": 51, "daylight_through_a_10_nm_film_percent": 26, "width_of_hyperbolic_range_eV": 0.0, "absorption_of_a_small_sphere_in_water_um2_per_um3": {"400 to 700 nm": 12, "700 to 1350 nm": 5.1}, "mean_interband_ε2_from_800_to_2500_nm": 23}, "structure": {"origin_choice": 2, "cell": {"a": 7.662, "c": 3.953}, "sites": [["Eu", "2a", 0.25, 0.25, 0.25], ["Ir", "8g", 0.0933, 0.6397, 0.1432], ["B", "8g", 0.0281, 0.9073, 0.143]], "relaxed_in": "r²SCAN", "starting_structure": "a measured one from the Crystallography Open Database"}, "ground_state": {"method": "r²SCAN", "program": "dft", "energy_above_hull_meV_per_atom": 0, "magnetic_order": "antiferromagnetic", "kind_of_order_is_decided_in_this_method": false}, "notes_on_the_results": {"notes": ["The free electrons' plasma energy is 2.11 eV (1.2 across c and 3.2 along c). The plasmon is given for light polarised along c, where the crystal conducts best. That polarisation's ε₁ first rises through zero at 1.63 eV, but with an ε₂ of 16 that is too damped to count as a plasmon. The lowest zero that is sharp, or has little loss, is the plasmon at 19.58 eV.", "For light polarised along c, the ε₂ of the transitions between bands is already over 1 at 0.3 eV, the lowest energy that is looked at, so no onset is given. A clear window, in which it stays under 1 just above the plasmon, is looked for only where the plasmon lies under 5 eV.", "The absorption of a small sphere of it in water has no strong, clear peak between 0.5 and 5 eV, but rises to 48 μm² per μm³ by 5 eV. The sphere's plasmon needs ε₁ near −3.5 and a small ε₂.", "From 0.31 eV to 1.62 eV, ε₁ is negative for one polarisation and positive for another, and that is the widest of several such stretches. But to count as hyperbolic it has to be larger in size than ε₂ in both, and no such range is 0.05 eV wide. Within that stretch it comes nearest at 0.81 eV, where ε is 10 + 20i across c and −17 + 32i along c.", "The remaining notes are on the crystal's structure and ground state.", "The magnetic order is undecided, since the lowest states are too close to rank with confidence."]}, "run_times": {"this_property": ["r²SCAN single point with independent-particle optics (36 atoms, 224 k-points, 112-point k-mesh for the optics, 471 bands, k·p interpolation between the k-points, spin-polarised): 5.2 min on 16 vCPUs (AMD EPYC)."]}}